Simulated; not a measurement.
{"formula": "CsK3Se2", "space_group": "Pmc2_1", "property": "electric field gradients and quadrupole couplings", "method": {"name": "r²SCAN+rVV10", "program": "dft", "known_error": "In our tests on 74 crystals, 83 quadrupole couplings of various elements lay typically 10% from the measured ones, and within 25% four times in five, though small ones can be far off."}, "notes": ["The gradients are for atoms at rest. Vzz is the tensor's principal value of largest size. A coupling is the size of eQVzz/h, for the isotope's tabulated quadrupole moment Q (Stone, IAEA, INDC(NDS)-0833, 2021). A site's number counts its element's sites in the structure's order.", "The remaining notes are on the crystal's structure and ground state.", "The gap in r²SCAN+rVV10 is typically 20 to 30% too narrow, by our tests."], "caution": "Some of these results are doubtful; see the notes after them.", "structure": {"cell": {"a": 5.193, "b": 9.748, "c": 8.422}, "sites": [["Cs", "2a", 0, 0.0636, 0], ["K", "2a", 0, 0.3288, 0.3727], ["K", "2b", 0.5, 0.1762, 0.6741], ["K", "2b", 0.5, 0.4304, 0.0439], ["Se", "2a", 0, 0.3624, 0.7576], ["Se", "2b", 0.5, 0.1511, 0.2835]], "relaxed_in": "r²SCAN+rVV10", "starting_structure": "a calculated one from the Alexandria database"}, "values": {"sites": {"Cs": {"Vzz_1e21_V_per_m2": 6.27, "asymmetry": 0.09, "isotope": "133Cs", "quadrupole_coupling_size_MHz": 0.52, "highest_NQR_line_MHz": 0.111}, "K1": {"Vzz_1e21_V_per_m2": -0.81, "asymmetry": 0.98, "isotope": "39K", "quadrupole_coupling_size_MHz": 1.18, "highest_NQR_line_MHz": 0.678}, "K2": {"Vzz_1e21_V_per_m2": -0.89, "asymmetry": 0.71, "Vzz_axis": "at 54° to its shortest bond (to Se)", "isotope": "39K", "quadrupole_coupling_size_MHz": 1.3, "highest_NQR_line_MHz": 0.705}, "K3": {"Vzz_1e21_V_per_m2": 0.73, "asymmetry": 0.12, "Vzz_axis": "along b", "isotope": "39K", "quadrupole_coupling_size_MHz": 1.06, "highest_NQR_line_MHz": 0.531}, "Se1": {"Vzz_1e21_V_per_m2": 2.34, "asymmetry": 0.52}, "Se2": {"Vzz_1e21_V_per_m2": -3.14, "asymmetry": 0.84}}}, "ground_state": {"method": "r²SCAN+rVV10", "program": "dft", "energy_above_hull_meV_per_atom": 12, "magnetic_order": "none"}, "notes_on_the_results": {"notes": ["Where the asymmetry is near 1, Vzz's sign and axis say little."]}, "run_times": {"this_property": ["r²SCAN+rVV10 single point with electric field gradients (12 atoms, 90 k-points): 69 s on 4 vCPUs (Intel Xeon)."]}}